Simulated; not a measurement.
{"formula": "BaPdCu2Ga4", "space_group": "R-3m", "property": "relaxed structure and formation energy", "method": {"name": "r²SCAN", "program": "dft", "known_error": "On alloys and other crystals with few anions or none in our tests, it missed measured formation enthalpies by 0.05 eV per atom and volumes by 1.5% on average. Its competing phases and elements may have used any of our builds. Put on one zero, their energies agreed within 0.13 meV per atom in nine of ten, but about one magnetic run in fifty ended in another state."}, "notes": ["A learned potential took the relaxation's first steps, and DFT finished it. No distortion of lower symmetry was looked for, except any that an order of spins or orbitals brings, so the crystal may be unstable against one.", "The hull is built from a list of measured and predicted phases of these elements, in the same method. Most of those were relaxed by a learned potential and then loosely by DFT, which in a few left the potential's cell as it was.", "In our tests the cohesive energies of 22 transition metals missed by 0.4 eV per atom on average, and a compound carries its elements' errors in proportion.", "The states at the Fermi level are averaged over about 0.1 eV.", "A label such as Ga1 counts that element's sites, in the structure's order.", "The formation energy is relative to bcc Ba, fcc Pd (ferromagnetic in r²SCAN, unlike the real metal; the moments lower that metal by about 10 meV per Pd atom), fcc Cu and α-Ga.", "Our list of phases has no other structure of this formula, so none was compared."], "values": {"formation_energy_eV_per_atom": -0.347, "energy_above_hull_meV_per_atom": 95, "cohesive_energy_eV_per_atom": 3.51, "band_gap_eV": 0.0, "states_at_fermi_level_per_eV_per_atom": 0.35, "unenhanced_sommerfeld_coefficient_mJ_per_K2_per_mol_of_atoms": 0.82, "density_g_per_cm3": 7.12, "volume_Å3_per_atom": 18.95, "magnetic_order": "none", "dimensions_of_bonding": 3, "is_polar": false, "nearest_neighbours_Å": {"Cu–Ga": 2.5, "Pd–Ga": 2.64, "Ba–Ga": 3.36}, "neighbours": {"Ba": "6 Ga at 3.36 Å, 6 Cu at 4.05 Å and 6 Ba at 4.20 Å [2 more Ga at 3.85 Å]", "Pd": "8 Ga (2 at 2.64 and 6 at 2.66 Å) and 6 Cu at 2.97 Å", "Cu": "7 Ga (3 at 2.50, 3 at 2.59 and 1 at 2.82 Å) and 3 Pd at 2.97 Å", "Ga1": "4 Cu (3 at 2.50 and 1 at 2.82 Å), 3 Pd at 2.66 Å and 3 Ga at 2.87 Å", "Ga2": "3 Cu at 2.59 Å, 1 Pd at 2.64 Å, 3 Ga at 2.87 Å and 3 Ba at 3.36 Å"}, "lowest_mixture_of_other_formulas": [{"formula": "BaPd2Ga3", "space_group": "Cmcm", "share_of_atoms": 0.375, "formation_energy_eV_per_atom": -0.683, "structure_is_from": "Alexandria"}, {"formula": "BaGa4", "space_group": "I4/mmm", "share_of_atoms": 0.278, "formation_energy_eV_per_atom": -0.509, "structure_is_from": "the Materials Project"}, {"formula": "Cu3Ga", "space_group": "P6_3/mmc", "share_of_atoms": 0.25, "formation_energy_eV_per_atom": -0.105, "structure_is_from": "the Materials Project"}, {"formula": "BaCu9Ga4", "space_group": "I4/mcm", "share_of_atoms": 0.097, "formation_energy_eV_per_atom": -0.193, "structure_is_from": "Alexandria"}], "energy_above_that_mixture_meV_per_atom": 95}, "structure": {"cell": {"a": 4.202, "c": 29.739}, "sites": [["Ba", "3a", 0, 0, 0], ["Pd", "3b", 0, 0, 0.5], ["Cu", "6c", 0, 0, 0.2244], ["Ga", "6c", 0, 0, 0.1296], ["Ga", "6c", 0, 0, 0.4113]], "relaxed_in": "r²SCAN", "before_relaxation": {"source": "a calculated one from the Alexandria database", "space_group": "R-3m", "cell": {"a": 4.266, "c": 29.821}, "sites": [["Ba", "3a", 0, 0, 0], ["Pd", "3b", 0, 0, 0.5], ["Cu", "6c", 0, 0, 0.2256], ["Ga", "6c", 0, 0, 0.129], ["Ga", "6c", 0, 0, 0.4106]]}}, "notes_on_the_results": {"notes": ["No lower state came from starting with parallel spins."]}, "run_times": {"relaxation_and_ground_state": ["The learned potential PET-MAD, first guess at the structure, which DFT may not use (8 atoms): 13 s on 4 vCPUs (AMD EPYC).", "r²SCAN single point, 5 runs (8 atoms): from 9 s (100 k-points, spin-polarised) to 20 s (722 k-points) on 4 vCPUs (Intel Xeon), summing to 71 s.", "r²SCAN relaxation (8 atoms, 338 k-points, 5 steps): 8 s on 16 vCPUs (Intel Xeon).", "r²SCAN single point with band energies (8 atoms, 392 k-points, bands at 180 k-points): 10 s on 16 vCPUs (Intel Xeon).", "Together these used 10 vCPU-minutes."]}}